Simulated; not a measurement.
{"formula": "CaWO4", "space_group": "I4_1/a", "property": "relaxed structure and ground state", "method": {"name": "PBEsol", "program": "VASP 6.6.1", "in_general": "The crystal is relaxed with density functional theory in VASP, a plane-wave PAW code, using PBEsol, a GGA functional, with spin. DFT starts from a learned potential's guess (PET-MAD or PET-OMat) where that lies near the starting structure, and from the starting structure too where the guess goes far. A few collinear magnetic orders are tried wherever a moment survives, and the relaxation keeps the starting symmetry unless such an order lowers it. All this is at 0 K, for perfectly ordered crystals, without zero-point energy, spin–orbit coupling, a Hubbard U or long-range dispersion forces. VASP gives the energies, forces and stresses, and our own optimiser moves the atoms and the cell, with the stress corrected for the finite cutoff."}, "values": {"volume_Å3_per_atom": 12.78, "density_g_per_cm3": 6.23, "formation_energy_eV_per_atom": -2.702, "band_gap_eV": 4.08, "least_direct_gap_eV": 4.08, "magnetic_order": "none"}, "structure": {"origin_choice": 2, "cell": {"a": 5.223, "c": 11.247}, "sites": [["Ca", "4a", 0, 0.25, 0.125], ["W", "4b", 0, 0.25, 0.625], ["O", "16f", 0.1559, 0.008, 0.7121]], "relaxed_in": "PBEsol", "starting_structure": "a measured one from the Crystallography Open Database", "before_relaxation": {"space_group": "I4_1/a", "origin_choice": 2, "cell": {"a": 5.243, "c": 11.374}, "sites": [["Ca", "4a", 0, 0.25, 0.125], ["W", "4b", 0, 0.25, 0.625], ["O", "16f", 0.1488, 0.0038, 0.7159]]}}, "measured": ["Measured at an unlisted temperature: a = 5.243 Å and c = 11.374 Å (Hazen et al., Journal of Physics and Chemistry of Solids, 1985; COD 9009627). The relaxed volume is 1.9% smaller. In the measured cell, the relaxed fractional coordinates put every atom within 0.07 Å of its measured place."], "notes_on_the_results": {"notes": ["Relaxed CaWO₄: space group I4_1/a, 12 atoms in the primitive cell, 12.78 Å³ per atom, 6.23 g/cm³", "Neighbours: Ca has 8 O (4 at 2.42 and 4 at 2.45 Å) [CaO₈ triangular dodecahedron]. W has 4 O at 1.79 Å [WO₄ tetrahedron, angles 107 to 114°]. O has 1 W at 1.79 Å and 2 Ca at 2.42 and 2.45 Å. The shortest Ca–W distance is 3.69 Å, Ca–Ca 3.84 Å and W–W 3.84 Å.", "Formation energy: −2.702 eV per atom, from fcc Ca (space group Fm-3m), bcc W (space group Im-3m) and O₂ molecules.", "Magnetism: no moments survive from a start with parallel spins.", "Band gap (PBEsol): 4.08 eV, direct, at Γ."]}, "run_times": {"this_calculation": ["VASP, PBEsol single point, 2 runs (12 atoms): 21 s (32 k-points, spin-polarised, light settings) and 48 s (128 k-points) on 16 vCPUs.", "The learned potential PET-OMat, finite-difference Hessian to precondition DFT's relaxation (12 atoms): 9 s on 4 vCPUs (AMD EPYC).", "VASP, PBEsol relaxation (12 atoms, 32 k-points, 4 steps): 59 s on 16 vCPUs (AMD EPYC).", "VASP, PBEsol single point with band energies (12 atoms, 75 k-points, bands at 83 k-points): 87 s on 16 vCPUs (Intel Xeon).", "Together these used 58 vCPU-minutes."]}}